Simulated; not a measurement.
{"formula": "KPuCl6", "space_group": "C2/m", "property": "orbital make-up of the electronic states", "method": {"name": "r²SCAN+rVV10, with Löwdin's projections of the states", "program": "our DFT code", "known_error": "In our tests on 61 crystals, our DFT code and VASP agreed within 0.05 eV on a centre and 1 point on a share nine times in ten, but another choice of orbitals often changes a share by 10 to 60% of itself, and typically moves a centre by 0.1 eV, or by 0.3 for an early metal's d and 0.7 for a metal's p."}, "notes": ["Our DFT code projects the states on free atoms' orbitals, made orthogonal by Löwdin's method, and our own script averages over energy, so counts and shares are approximate.", "A shell's centre is the mean energy of the middle 80% of its filled states, over all its element's atoms, and its marks are the means around their 10% and 90% points. Its count includes its share of the bonds, so a formally empty shell has one too.", "Energies are from the valence-band top, and states are counted down to −12 eV, or −17 for K 3p, Pu 6d and Cl 3p. A shell may have gaps between its marks, so its centre is a mean and needn't be a level. Weight in a distant band can pull a mark far out, and the centre too.", "In reality the 5f states of Pu are much changed by spin–orbit coupling and by correlation, which are left out, so their figures are only a rough guide.", "The shares of the highest filled and the lowest empty state are means over any states that are degenerate with them. Those within 0.3 eV can differ, since a flatter band nearby can outweigh that state.", "The rest of the states lies in shells that aren't named, such as most elements' outer s, or in no orbital, as between the atoms. Most metals' empty p shells aren't projected on, so their neighbours' counts and shares take in part of that weight.", "The d shell of Pu is wide enough to take in part of the neighbours' states, so its weight in the filled states can be too high.", "The remaining notes are on the crystal's structure and ground state.", "A partly filled 5f shell has several states in r²SCAN, and a calculation can end in one that is up to 0.1 eV per atom above the lowest, with another gap and another ranking of the magnetic orders.", "r²SCAN puts the filled 5f levels of plutonium too high and the empty ones too low, so the real gap may be much wider than r²SCAN's, as it was by 1.5 to 2 eV in our tests of three dioxides.", "r²SCAN+rVV10 can choose the wrong magnetic order, or give one to a crystal that really has none."], "caution": "The crystal's structure or ground state is in some doubt; see the notes after the results.", "structure": {"cell": {"a": 7.865, "b": 9.978, "c": 6.195, "beta": 104.13}, "sites": [["K", "2a", 0, 0, 0], ["Pu", "2d", 0, 0.5, 0.5], ["Cl", "4i", 0.214, 0, 0.6104], ["Cl", "8j", 0.1216, 0.3245, 0.7852]], "relaxed_in": "r²SCAN+rVV10", "starting_structure": "a calculated one from the Alexandria database"}, "values": {"filled_shells": {"K 3p": {"electrons_per_atom": 6.0, "centre_eV": -11.87, "lower_mark_eV": -11.9, "upper_mark_eV": -11.8}, "Pu 6d": {"electrons_per_atom": 2.5, "centre_eV": null, "lower_mark_eV": null, "upper_mark_eV": -1.8}, "Pu 5f": {"electrons_per_atom": 4.8, "centre_eV": -1.44, "lower_mark_eV": -2.1, "upper_mark_eV": -0.4}, "Cl 3p": {"electrons_per_atom": 5.3, "centre_eV": -1.58, "lower_mark_eV": -2.9, "upper_mark_eV": -0.5}}, "shares_within_0.3_eV_of_the_valence_band_top_percent": {"Cl 3p": 80, "Pu 5f": 19, "the rest": 1}, "shares_within_0.3_eV_of_the_conduction_band_bottom_percent": {"Pu 5f": 84, "Cl 3p": 14, "the rest": 2}, "shares_of_the_highest_filled_state_percent": {"Cl 3p": 79, "Pu 5f": 20, "the rest": 1}, "shares_of_the_lowest_empty_state_percent": {"Pu 5f": 99, "the rest": 1}}, "ground_state": {"method": "r²SCAN+rVV10", "program": "our DFT code", "energy_above_hull_meV_per_atom": null, "magnetic_order": "antiferromagnetic"}, "notes_on_the_results": {"notes": ["Part of Pu 6d lies far down, among the s bands, which pull its lower mark down to −14.0 eV, and can pull its centre too, which comes out at −5.19 eV, so neither is given as a value.", "The highest energy at which K 3p holds most of the states is −11.82 eV, and the next band begins 8.45 eV above that.", "The remaining notes are on the crystal's structure and ground state.", "The crystal's relaxation moved far from the starting structure.", "The crystal's strongest bonds, judged by their lengths, formed layers before its relaxation, and now form a three-dimensional network.", "The ground state's moments on plutonium are the spins alone, without the orbital moments that spin–orbit coupling brings. The real moments on plutonium, and their order, may be quite different, or they may vanish.", "The gap can differ in other magnetic orders that lie close in energy.", "The f electrons can settle in several states here, and a plain start needn't reach the lowest. So after a first relaxation and search of the magnetic orders, our DFT code searched for it, on coarse settings and with no symmetry imposed. The r²SCAN+rVV10 structure and order were then found again, starting from that search's orbitals. A lower state may still exist, as in a larger cell. The crystal isn't compared with competing phases, since their orbitals weren't searched in that way. The ground state wasn't run with spin–orbit coupling."]}, "run_times": {"this_property": ["Our DFT code, r²SCAN+rVV10 single point with density of states (16 atoms, 48 k-points, 432-point k-mesh for the density of states, spin-polarised): 7.8 min on 16 vCPUs (Intel Xeon)."]}}